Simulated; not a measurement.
{"formula": "Cu2ZnGeS4", "space_group": "I-4", "property": "point defect", "of": {"defect": "Sb on Ge's site"}, "method": {"name": "HSE06 supercell at one k-point, with the atoms held where r²SCAN left them after a search in PBEsol, and corrected for its size", "program": "VASP 6.6.1, with our DFT code for the band gap and the permittivities, and pydefect 0.10.1 for the correction", "known_error": "Twenty donors' levels were 0.13 eV from measured ones on average, but the eight deeper than 0.1 eV were 0.3 off and the worst 1.2."}, "notes": ["Charges from +1 to −1 were calculated, in a supercell of 48 atoms whose images lie 9.9 Å apart. There, at one mean-value k-point, away from Γ, VASP relaxed seven defect structures with PBEsol, and then, with r²SCAN, the best at each charge that the defect held. A relaxation stops, often at its first step in the second functional, once it is predicted to gain under 4 meV more in the first or 8 meV in the second, and that gain is counted. One that runs out of steps may have up to 50 meV left. The size correction (after Kumagai and Oba) uses a static permittivity of 10.3 to 10.7 by axis.", "Only the nearest neighbours are listed, so longer bonds may be left out.", "The remaining notes are on the crystal's structure and ground state.", "r²SCAN puts Cu's and Ag's filled d levels too high, so such a compound's gap is typically 0.6 to 1.1 eV too narrow, and can close."], "values": {"host_band_gap_eV": 1.9, "stable_charges": [1, 0, -1], "transition_levels": [{"charges": "+1/0", "above_valence_band_eV": 0.9, "below_conduction_band_eV": 1.0}, {"charges": "0/-1", "above_valence_band_eV": 1.37, "below_conduction_band_eV": 0.53}]}, "structure": {"cell": {"a": 5.308, "c": 10.526}, "sites": [["Cu", "2a", 0, 0, 0], ["Cu", "2c", 0, 0.5, 0.25], ["Zn", "2b", 0, 0, 0.5], ["Ge", "2d", 0, 0.5, 0.75], ["S", "8g", 0.2423, 0.2501, 0.8729]], "relaxed_in": "r²SCAN", "starting_structure": "a calculated one from the Materials Cloud three-dimensional crystals database, as copied in the data set Massive Atomic Diversity"}, "ground_state": {"method": "r²SCAN", "program": "our DFT code", "energy_above_hull_meV_per_atom": 0, "magnetic_order": "none"}, "notes_on_the_results": {"notes": ["VASP then ran HSE06 on three of the defect's structures and on the perfect cell, with the atoms held. Those are the states that were stable in r²SCAN or might become so, and the hybrid hasn't tested any other charge. The valence-band top is the perfect cell's highest level, moved by r²SCAN's step from its k-point to the true top, and the gap of 1.9 eV is HSE06's by our DFT code.", "As the Fermi level rises through the gap, the defect's charge goes from +1 to 0, then −1. (+1/0) lies 0.90 eV above the valence-band top and 1.00 eV below the conduction-band bottom. (0/−1) lies 1.37 eV above the valence-band top and 0.53 eV below the conduction-band bottom.", "Counting from the valence-band top, the study from r²SCAN's energies, in the same gap, has (+1/0) at 0.85 eV; (0/−1) at 1.38 eV.", "At a charge of +1, it has 4 S at 2.42 Å, where Ge had 4 S at 2.26 Å. At a charge of 0, with one unpaired electron and 77% of the atoms' spin on four S and one Sb, it has 4 S at 2.53 Å, where Ge had 4 S at 2.26 Å. At a charge of −1, it has 4 S at 2.59 to 2.62 Å, where Ge had 4 S at 2.26 Å."]}, "run_times": {"this_property": ["Our DFT code, r²SCAN single point (8 atoms, 75 k-points): 6 s on 4 vCPUs (AMD EPYC).", "Our DFT code, HSE06 single point with band energies (8 atoms, 5×5×5 k-mesh, bands at 1 k-point): 59 s on 16 vCPUs (AMD EPYC).", "Our DFT code, r²SCAN single point with band energies (8 atoms, 128 k-points, bands at 4 k-points): 8 s on 4 vCPUs (AMD EPYC).", "Our DFT code, r²SCAN DFPT Γ-point phonons, permittivity and Born charges with their ground state (8 atoms, 144 k-points, 9×9×9 k-mesh for the density and further k-points of its own for the field's response): 57 s on 16 vCPUs (AMD EPYC).", "pydefect, finite-size charge corrections, 9 runs: 2 to 3 s each on 4 vCPUs (AMD EPYC), summing to 23 s.", "Its runs, timed or not, include those on the perfect crystal, and the semilocal search for the defect's structures."]}}